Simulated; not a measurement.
{"material": "amorphous Hf₅₉Ta₄₁ oxide", "nominal_atomic_percent": {"Hf": 18.41, "O": 68.8, "Ta": 12.79}, "how_its_cells_were_made": "The learned potential PET-MAD-S 1.6 cooled 6 melts of about 97 atoms (starting temperature 4300 to 4500 K) at 94 to 99 K/ps, with its pressure corrected to DFT's, to 45% of their starting temperature, and then to 300 K in a few ps. VASP, in r²SCAN+rVV10 without spin, then relaxed each glass's atoms and volume at 0 K. Springs kept the hot anions from pairing. So fast a quench leaves more disorder than a real glass has, and the composition may really crystallise or unmix.", "cell": "Number 5 of 6. One cell's values scatter about the glass's.", "atoms_in_the_cell": {"Hf": 18, "O": 66, "Ta": 12}, "structure": {"method": "A learned potential's quench, last relaxed in r²SCAN+rVV10 by our DFT code.", "cubic_cell_side_angstrom": 10.725, "positions_angstrom": {"Hf": [[6.84, 7.52, 7.87], [8.02, 7.42, 0.06], [4.56, 7.2, 5.34], [8.9, 2.54, 6.63], [0.07, 4.82, 0.27], [1.44, 1.79, 10.52], [4.32, 9.96, 3.43], [1.88, 4.99, 5.34], [6.83, 3.43, 9.17], [1.25, 7.56, 3.19], [3.17, 9.33, 0.43], [8.77, 2.4, 1.36], [0.26, 9.62, 9.29], [1.9, 6.76, 8.33], [3.55, 4.08, 8.78], [5.03, 6.26, 0.02], [9.78, 5.45, 7.47], [9.96, 10.44, 4.5]], "O": [[8.57, 6.17, 3.32], [8.18, 4.3, 8.02], [9.23, 10.23, 8.48], [3.35, 6.01, 9.54], [2.67, 4.09, 3.52], [2.7, 8.87, 2.34], [10.46, 8.94, 2.73], [9.11, 4.5, 5.67], [7.11, 8.92, 9.43], [5.34, 3.29, 4.19], [0.3, 5.7, 9.11], [0.88, 0.69, 4.01], [0.52, 10.61, 0.49], [3.66, 9.23, 5.15], [5.99, 1.41, 9.92], [0.34, 5.95, 3.97], [3.24, 0.65, 0.05], [4.95, 10.28, 1.51], [5.17, 3.58, 7.53], [3.5, 1.07, 3.47], [6.54, 1.67, 2.06], [5.92, 0.24, 4.38], [0.8, 8.89, 4.87], [0.66, 6.19, 6.52], [9.96, 4.02, 1.99], [7.7, 8.86, 4.07], [2.5, 4.96, 7.39], [8.67, 7.08, 7.66], [5.17, 4.27, 10.03], [4.57, 8.18, 10.57], [6.7, 10.59, 7.41], [9.28, 0.59, 2.66], [9.25, 5.99, 0.29], [0.86, 8.55, 7.67], [4.13, 5.66, 1.71], [0.41, 3.48, 4.41], [2.17, 0.12, 6.74], [2.48, 2.38, 8.65], [6.58, 6.71, 1.41], [5.22, 8.06, 3.52], [0.75, 0.78, 8.85], [2.29, 2.68, 5.76], [8.95, 9.55, 6.04], [6.06, 8.45, 6.19], [10.69, 3.32, 7.45], [8.0, 1.87, 8.31], [2.61, 6.89, 4.49], [10.4, 1.12, 6.24], [2.1, 3.88, 10.58], [8.22, 3.11, 3.36], [6.7, 6.38, 9.55], [9.71, 8.64, 10.53], [10.37, 2.75, 10.68], [1.62, 2.43, 1.89], [3.23, 7.68, 7.03], [7.67, 3.45, 0.2], [1.87, 8.42, 9.94], [7.04, 3.0, 5.82], [5.72, 6.09, 6.98], [6.28, 6.04, 4.56], [8.01, 8.71, 1.65], [8.19, 1.01, 5.07], [4.16, 2.91, 1.3], [1.4, 5.8, 1.55], [3.98, 5.12, 5.43], [8.45, 0.52, 0.21]], "Ta": [[7.2, 9.98, 5.67], [5.69, 4.46, 5.86], [9.54, 9.89, 1.36], [1.96, 2.13, 3.74], [2.07, 9.1, 6.23], [9.66, 4.64, 3.8], [5.04, 1.35, 0.82], [1.25, 1.86, 7.17], [7.06, 7.31, 3.2], [7.65, 0.07, 9.11], [2.85, 4.36, 1.68], [6.71, 2.07, 4.0]]}}, "density": {"method": "The volume that VASP's r²SCAN+rVV10 gave after the learned potential's quench.", "known_error": "It was 4% from the measured density (root mean square) in 45 oxide glasses and dense films.", "g_per_cm3": 8.67}, "thermal_conductivity": {"method": "Calculated by the harmonic theory of Allen and Feldman, in r²SCAN+rVV10 without spin, by our plane-wave PAW DFT code. That relaxed the cell's atoms again at its volume, to 0.003 eV/Å, and found its force constants by perturbation theory, at 500 eV and Γ. They were interpolated to 4×4×4 wavevectors, with the long-ranged forces of the Born charges. A mode's diffusivity sums its couplings to the others by the heat flux, and we gave that sum's delta function a Gaussian's standard deviation of 1.1 meV, which is four spacings of the lower half of the modes. The modes have Bose–Einstein statistics, and the structure is frozen at every temperature. Anharmonicity, the long free paths of sound waves, any electrons' heat and a film's interfaces are left out.", "known_error": "It usually reads low, and it failed its check on films. For about 55 bulk oxide glasses at room temperature, it gave a median 0.8 of the measured value, and 0.65 to 1.1 for eight in ten. About a quarter of those were measured as diffusivities, which we multiplied by our own heat capacities. For 19 oxide and nitride films the median was 0.8 too, but that range was 0.5 to 1.6, and it predicted the changes between one laboratory's films no better than assuming none. In–Zn and In–Ga–Zn oxides read 0.45 to 0.75, and no oxide of Hf or Zr could be checked. Other temperatures are nearly unchecked, and the cold values can be much lower still, as Si₃N₄'s was at 100 K.", "cautions": ["Some of these results are doubtful; see the notes after them."], "at_300_k_w_per_m_k": 0.804, "along_x_y_and_z_at_300_k_w_per_m_k": [0.796, 0.789, 0.826], "by_temperature_w_per_m_k": {"100 K": 0.399, "150 K": 0.548, "200 K": 0.661, "250 K": 0.744, "300 K": 0.804, "400 K": 0.88, "500 K": 0.924, "600 K": 0.951}, "notes_on_the_results": {"cautions": ["In this cell, some interpolated modes away from Γ are imaginary, and are left out."]}}, "dielectric_response": {"method": "Perturbation theory in r²SCAN+rVV10 by our DFT code, on a shifted 2×2×2 mesh, with the ions' part from the harmonic modes at Γ. One soft mode can dominate that part in a cell.", "known_error": "These weren't themselves checked against measurements. In 356 oxide cells both constants were a median 2% above those of a method in VASP, whose static constant erred by about 25% against measured oxides. That one was 1.6 to 1.8 times too high for five of nine films with much La or Zr, and only 0.4 to 0.6 of the four highest measured constants, those of Nb₂O₅, SrTa₂O₆, LaLuO₃ and a bismuth borate.", "electronic_dielectric_constant": 4.4, "static_dielectric_constant": 26.3, "mean_born_charges_e": {"Hf": 5.16, "O": -2.54, "Ta": 6.24}}, "run_times": ["r²SCAN+rVV10 relaxation, perturbation theory with a field and Allen–Feldman sums in our DFT code (96 atoms): 695 s on 16 vCPUs (AMD EPYC)."]}